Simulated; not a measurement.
{"subject": "A step of wet etching: the Si–Si bond of Si(OH)₃–SiH₃, attacked in water by HO₂⁻, as an oxidant, with 6 further water molecules", "context": "The cluster is a free molecule that stands for one site of silicon, with no lattice to hold it. The etchant is met in the SC-1 clean. Clusters and etchants are crossed systematically, so this needn't be a workable etch, and one step's rate isn't a film's etch rate.", "cluster_smiles": "O[Si:1](O)(O)[SiH3:2]", "etchant_smiles": "[O-:3][OH:4]", "numbered_atoms": "1 is the centre, 2 leaves it, and 3 or an atom like it attacks, and parts from 4. Protons on N, O, S and halogens are free to move, so the names are of the starting forms.", "total_charge": -1, "method": {"search": "A learned potential (OrbMol-v2), with a correction for the solvent that we fitted to DFT, searched at random for the complexes, intermediates and saddles, with protons passing directly or by way of the other molecules. It kept only paths on which the named etchant breaks the named bond, though a water may bind the centre too, and which leave the cluster's other bonds whole. So an attack by another of the molecules, on another bond or on a capping group may be faster. Most of that search ran on a quicker network that we taught to copy the potential, which then refined the lowest. All structures are closed shells, so no path by way of radicals, or of the solid's own electrons and holes, was searched.", "structures_and_vibrations": "B3LYP-D4 in PySCF, in a C-PCM continuum of water with SMD's radii (but at least 2 Å for metals), then converged the lowest candidates, followed each saddle downhill to both its ends by relaxations in short steps, and gave the vibrations, by differences of its forces. Its basis is def2-SVP on H to F, and def2-TZVP on heavier atoms without the main groups' f functions, with diffuse functions on N, chalcogens and halogens. Every structure, vibration and energy here is from DFT or beyond. ", "energies": "Final energies are single points by PySCF, in the def2-TZVPD basis with density fitting, in SMD's continuum of water at 25 °C, with SMD18's radii for Br and I and at least 2 Å for each metal. Elements past Kr have def2's scalar-relativistic core potentials, and there is no other relativity, no spin–orbit coupling and no counterpoise correction. The second continuum is C-PCM, with 1.2 times the van der Waals radii (1.32 Å for H, and at least 2.4 Å for metals) and no surface tensions. The values in a vacuum are on the same structures. There most ions with two or more negative charges don't bind their last electrons, which only the basis holds in. CCSD(T) is a composite estimate of its basis limit in a vacuum, with ωB97M-V's solvation energy added: Hartree–Fock in quadruple zeta, MP2's correlation extrapolated from triple and quadruple zeta (both by PySCF), and Psi4's DLPNO-CCSD(T) less its local MP2 in triple zeta, with its normal cut-offs, but for a tight one on pairs and looser ones on triples. The bases are jun-cc-pV(n+d)Z for H, B to F and Al to Cl, cc-pwCVnZ for the d block, and aug-cc-pwCVnZ less its highest diffuse shell for the heavier p block, with core potentials from Cu on. The d block's outer cores and the heavier p block's d shells are correlated, and other cores are frozen. On 14 small reactions of ours, the local approximation was 0.014 eV (0.6% of their mean size) from canonical CCSD(T) on average, and at most 0.04 eV (3%), and bound every complex a little too weakly.", "charges_and_bond_orders": "Charges, Wiberg's bond orders (both in intrinsic atomic orbitals) and frontier levels are ωB97M-V's in SMD. Atoms are numbered by their lines in that point's own structure, and angles are in degrees.", "free_energies": "A free energy adds to each method's energy the zero-point and thermal terms of a rigid rotor and harmonic oscillator, with Grimme's free-rotor entropy for soft modes, at 1 mol/L. Each state is the lowest arrangement that was found for it, with no symmetry number or entropy of conformers, so values are for one bond. Changes of conformer and of hydrogen bonds, the moves of protons away from an intermediate's centre or within the reactants' and products' complexes, and a metal's uptake of water are all taken to be fast.", "barriers_and_rates": "The barrier is the largest rise in free energy along the path, from the separate reactants, their complex, or any intermediate that is reached before that rise's top. B3LYP-D4, with estimated thermal terms, judges which minima off the path are so reached. But where such a minimum seemed deep enough to raise the barrier, and its way in lay within about 30 kJ/mol of that top, ωB97M-V at 25 °C settles it for all methods. Every method's barrier is along the path that is lowest by ωB97M-V, which needn't be its own lowest. Rates are Eyring's, with no tunnelling or recrossing. The continuum is that of pure water at 25 °C at every temperature, which is a rough stand-in for a hot or concentrated bath, and its own entropy is counted in the energy. Bringing molecules together costs a gas's entropy here, so a barrier from the separate reactants probably grows too fast with temperature, by roughly 15 kJ/mol in 100 K, and these rates give no reliable activation energy."}, "known_errors": "These calculations missed their check against measurements, in every method. On 31 measured rates of molecules in water, ωB97M-V's barriers are 13 kJ/mol (17%) off on average, which is over a hundredfold in rate. It orders 49 of 53 clearly different pairs of molecules' rates rightly, but its differences are about as far off as the measured ones are large. Against 19 etch rates of Si, Ge and their compounds, each taken as one site's barrier, it's 27 kJ/mol (30%) off, and orders only 16 of 21 clear pairs rightly, so it doesn't predict selectivities. Its 22 activation energies are 30 kJ/mol (51%) too low on average. No molecule tested an oxidation, fluoride's attack on Si, or any bond of Si or Ge but Si–O, and nothing tested HfO₂, ZrO₂, a low-k film or any III–V compound but AlN. For Si–Si and Si–H bonds, ωB97M-V's barriers are 4 kJ/mol (5%) off on average against five etch rates of silicon, in baths with no oxidant. In our oxidations by peroxides, ωB97M-V is on average 14 kJ/mol (about 12% of the barrier) above CCSD(T) at 100 highest saddles whose O–O is over 1.7 Å, by up to 49, but on average level with it at 292 shorter ones. So a barrier with a long O–O is probably too high, and its choice between two mechanisms with unlike O–O lengths is unreliable. The products' complex is the lowest oxidised form that was found, which may lie further steps beyond the last saddle. In our own tests, three new searches in place of the one, with an earlier and less thorough way of following them up, moved 102 barriers by 4 kJ/mol (6%) on average, 13 of them by over 10, and by at most 26. Converging and vibrating the structures again in a triple-zeta basis on every atom moved 21 smaller cases' barriers by 1.2 kJ/mol (1.4%) on average, and by at most 4. The forces leave out the grid's response. Adding it, on a finer grid, moved 34 structures' free energies by 0.3 kJ/mol on average (0.4% of a typical barrier), and by at most 3.", "separate_reactants": {"about": "The zero of every level is the cluster alone at 1 mol/L, and the etchant together with its waters at 1 mol/L, each in the continuum. The etchant's waters are arranged as in a further search, for forms with fewer hydrogen bonds, whose softer vibrations lower the free energy. ", "cluster": {"centre": "Si2", "centre's_charge": 1.56, "centre's_neighbours": [{"atoms": "Si2–Si5", "group": "SiH₃, which leaves", "length_ang": 2.341, "bond_order": 0.9, "charge": 0.3}, {"atoms": "Si2–O1", "group": "OH", "length_ang": 1.649, "bond_order": 0.74, "charge": -0.91, "hydrogen_bonds_accepted": 0, "angle_from_the_leaving_atom": 114}, {"atoms": "Si2–O3", "group": "OH", "length_ang": 1.648, "bond_order": 0.76, "charge": -0.91, "hydrogen_bonds_accepted": 0, "angle_from_the_leaving_atom": 105}, {"atoms": "Si2–O4", "group": "OH", "length_ang": 1.649, "bond_order": 0.74, "charge": -0.91, "hydrogen_bonds_accepted": 0, "angle_from_the_leaving_atom": 114}], "highest_filled_eV": -10.131, "lowest_empty_eV": 0.69}, "etchant_with_its_waters": {"molecules": "HO₂⁻ + 6 H₂O", "highest_filled_eV": -8.924}}, "mechanism": "oxidation in several steps", "lowest_path_found": [{"point": "the reactants' complex", "molecules": "Si₂H₅O₃⁻ + H₂O₂ + 6 H₂O", "free_energy_at_25_C_kJ_per_mol": {"ωB97M-V": 3.0, "PBE0-D3(BJ)": -7.6, "r²SCAN-D4": -8.2, "LC-ωPBE-D3(BJ)": 8.1, "ωB97M-V in C-PCM": -11.4}, "energy_without_thermal_terms_by_ωB97M-V_kJ_per_mol": -84.6, "centre": "Si2", "centre's_charge": 1.51, "centre's_neighbours": [{"atoms": "Si2–Si5", "group": "SiH₃, which leaves", "length_ang": 2.352, "bond_order": 0.88, "charge": 0.26}, {"atoms": "Si2–O1", "group": "OH", "length_ang": 1.654, "bond_order": 0.74, "charge": -0.95, "hydrogen_bonds_accepted": 0, "angle_from_the_leaving_atom": 107}, {"atoms": "Si2–O3", "group": "OH", "length_ang": 1.68, "bond_order": 0.66, "charge": -0.92, "hydrogen_bonds_accepted": 1, "angle_from_the_leaving_atom": 107}, {"atoms": "Si2–O4", "group": "O", "length_ang": 1.598, "bond_order": 0.94, "charge": -1.06, "hydrogen_bonds_accepted": 2, "angle_from_the_leaving_atom": 111}]}, {"point": "saddle 1", "what": "Between the two ends of its descents, Si2–O6 forms.", "unstable_mode_per_cm": "102i", "that_mode_mostly_changes": ["Si2–O6"], "free_energy_at_25_C_kJ_per_mol": {"ωB97M-V": 28.8, "PBE0-D3(BJ)": 34.1, "r²SCAN-D4": 25.4, "LC-ωPBE-D3(BJ)": 41.5, "ωB97M-V in C-PCM": 17.9}, "energy_without_thermal_terms_by_ωB97M-V_kJ_per_mol": -57.1, "centre": "Si2", "centre's_charge": 1.52, "centre's_neighbours": [{"atoms": "Si2–Si5", "group": "SiH₃, which leaves", "length_ang": 2.338, "bond_order": 0.89, "charge": 0.28}, {"atoms": "Si2–O1", "group": "OH", "length_ang": 1.66, "bond_order": 0.73, "charge": -0.93, "hydrogen_bonds_accepted": 0, "angle_from_the_leaving_atom": 118}, {"atoms": "Si2–O3", "group": "OH", "length_ang": 1.686, "bond_order": 0.68, "charge": -0.94, "hydrogen_bonds_accepted": 0, "angle_from_the_leaving_atom": 98}, {"atoms": "Si2–O4", "group": "OH", "length_ang": 1.663, "bond_order": 0.73, "charge": -0.93, "hydrogen_bonds_accepted": 0, "angle_from_the_leaving_atom": 120}, {"atoms": "Si2–O6", "group": "O(O)", "length_ang": 2.417, "bond_order": 0.18, "charge": -0.55, "hydrogen_bonds_accepted": 2, "angle_from_the_leaving_atom": 75}]}, {"point": "intermediate 1", "what": "an adduct", "molecules": "Si₂H₇O₅⁻ + 6 H₂O", "free_energy_at_25_C_kJ_per_mol": {"ωB97M-V": 12.7, "PBE0-D3(BJ)": 14.2, "r²SCAN-D4": 8.5, "LC-ωPBE-D3(BJ)": 23.9, "ωB97M-V in C-PCM": 2.1}, "energy_without_thermal_terms_by_ωB97M-V_kJ_per_mol": -71.4, "centre": "Si2", "centre's_charge": 1.54, "centre's_neighbours": [{"atoms": "Si2–Si5", "group": "SiH₃, which leaves", "length_ang": 2.379, "bond_order": 0.81, "charge": 0.22}, {"atoms": "Si2–O1", "group": "OH", "length_ang": 1.689, "bond_order": 0.67, "charge": -0.9, "hydrogen_bonds_accepted": 1, "angle_from_the_leaving_atom": 121}, {"atoms": "Si2–O3", "group": "OH", "length_ang": 1.753, "bond_order": 0.56, "charge": -0.96, "hydrogen_bonds_accepted": 0, "angle_from_the_leaving_atom": 90}, {"atoms": "Si2–O4", "group": "OH", "length_ang": 1.69, "bond_order": 0.69, "charge": -0.93, "hydrogen_bonds_accepted": 0, "angle_from_the_leaving_atom": 123}, {"atoms": "Si2–O6", "group": "O(O)", "length_ang": 1.851, "bond_order": 0.49, "charge": -0.56, "hydrogen_bonds_accepted": 1, "angle_from_the_leaving_atom": 83}]}, {"point": "saddle 2", "what": "Between the two ends of its descents, Si5–O6 forms, Si2–Si5 breaks, O6–O7 breaks and H14 moves from O1 to O7.", "unstable_mode_per_cm": "475i", "that_mode_mostly_changes": ["O6–O7", "Si5–O6"], "free_energy_at_25_C_kJ_per_mol": {"ωB97M-V": 42.6, "PBE0-D3(BJ)": 32.4, "r²SCAN-D4": 2.9, "LC-ωPBE-D3(BJ)": 70.2, "ωB97M-V in C-PCM": 30.6}, "energy_without_thermal_terms_by_ωB97M-V_kJ_per_mol": -37.8, "centre": "Si2", "centre's_charge": 1.63, "centre's_neighbours": [{"atoms": "Si2–Si5", "group": "SiH₃, which leaves", "length_ang": 2.462, "bond_order": 0.63, "charge": 0.27}, {"atoms": "Si2–O1", "group": "OH", "length_ang": 1.681, "bond_order": 0.7, "charge": -0.93, "hydrogen_bonds_accepted": 0, "angle_from_the_leaving_atom": 127}, {"atoms": "Si2–O3", "group": "OH", "length_ang": 1.672, "bond_order": 0.69, "charge": -0.9, "hydrogen_bonds_accepted": 1, "angle_from_the_leaving_atom": 119}, {"atoms": "Si2–O4", "group": "OH", "length_ang": 1.735, "bond_order": 0.56, "charge": -0.89, "hydrogen_bonds_accepted": 1, "angle_from_the_leaving_atom": 88}, {"atoms": "Si2–O6", "group": "O(O)", "length_ang": 1.744, "bond_order": 0.59, "charge": -0.58, "hydrogen_bonds_accepted": 1, "angle_from_the_leaving_atom": 71}], "other_changing_bonds": [{"atoms": "Si5–O6", "length_ang": 2.514, "bond_order": 0.19}, {"atoms": "O6–O7", "length_ang": 1.669, "bond_order": 0.75}]}, {"point": "the products' complex", "molecules": "Si₂H₅O₄⁻ + 7 H₂O", "free_energy_at_25_C_kJ_per_mol": {"ωB97M-V": -548.5, "PBE0-D3(BJ)": -531.2, "r²SCAN-D4": -542.3, "LC-ωPBE-D3(BJ)": -537.1, "ωB97M-V in C-PCM": -562.2}, "energy_without_thermal_terms_by_ωB97M-V_kJ_per_mol": -630.0, "centre": "Si2", "centre's_charge": 1.87, "centre's_neighbours": [{"atoms": "Si2–Si5", "group": "SiH₃(O), which leaves", "length_ang": 3.108, "bond_order": 0, "charge": 1.04}, {"atoms": "Si2–O1", "group": "OH", "length_ang": 1.648, "bond_order": 0.73, "charge": -0.91, "hydrogen_bonds_accepted": 1}, {"atoms": "Si2–O3", "group": "O", "length_ang": 1.595, "bond_order": 0.9, "charge": -1.04, "hydrogen_bonds_accepted": 3}, {"atoms": "Si2–O4", "group": "OH", "length_ang": 1.654, "bond_order": 0.71, "charge": -0.91, "hydrogen_bonds_accepted": 1}, {"atoms": "Si2–O6", "group": "O(Si)", "length_ang": 1.655, "bond_order": 0.68, "charge": -1.02, "hydrogen_bonds_accepted": 0}]}], "barrier": {"at_25_C_kJ_per_mol": {"ωB97M-V": 42.6, "PBE0-D3(BJ)": 41.7, "r²SCAN-D4": 33.6, "LC-ωPBE-D3(BJ)": 70.2, "ωB97M-V in C-PCM": 42.0}, "range_over_the_methods_kJ_per_mol": 36.6, "that_range_as_percent_of_ωB97M-V's_barrier": 86, "by_ωB97M-V_it_runs": "from the separate reactants to saddle 2", "its_parts_by_ωB97M-V_kJ_per_mol": {"energy_in_a_vacuum": -131.7, "the_continuum": 93.9, "zero_point_energy": 17.0, "thermal_enthalpy": -6.4, "minus_T_times_entropy": 69.7}, "the_same_rise_by_the_structures'_B3LYP-D4_kJ_per_mol": 35.8}, "rates": [{"celsius": 25, "barrier_by_ωB97M-V_kJ_per_mol": 42.6, "log10_of_the_rate_per_second_with_1_mol_per_L_of_etchant": {"ωB97M-V": 5.3, "PBE0-D3(BJ)": 5.5, "r²SCAN-D4": 6.9, "LC-ωPBE-D3(BJ)": 0.5, "ωB97M-V in C-PCM": 5.4}, "log10_of_the_dilute_rate_constant_from_the_separate_reactants_by_ωB97M-V_L_per_mol_s": 5.3}, {"celsius": 80, "barrier_by_ωB97M-V_kJ_per_mol": 54.9, "log10_of_the_rate_per_second_with_1_mol_per_L_of_etchant": {"ωB97M-V": 4.7, "PBE0-D3(BJ)": 5.9, "r²SCAN-D4": 7.2, "LC-ωPBE-D3(BJ)": 0.7, "ωB97M-V in C-PCM": 6.5}}], "net_reaction": {"about": "That bond's reaction with the neutral reagent, between separate molecules in the continuum with no explicit water, each at 1 mol/L but for water, which is pure. The path's own products may differ from these, as by taking up water. Against eight measured equilibria, ωB97M-V's net reactions are 28 kJ/mol (109%) too favourable for the four in which HF replaces a borate's OH, and 6 (47%) off on average for the rest.", "smiles": "OO + O[Si](O)(O)[SiH3] >> O + O[Si](O)(O)O[SiH3]", "free_energy_at_25_C_kJ_per_mol": {"ωB97M-V": -546.9, "PBE0-D3(BJ)": -521.1, "r²SCAN-D4": -536.5, "LC-ωPBE-D3(BJ)": -535.5, "CCSD(T)": -557.8, "ωB97M-V in C-PCM": -549.1}, "energy_without_thermal_terms_by_ωB97M-V_kJ_per_mol": -563.2}, "other_saddles_or_held_points": {"about": "These are the structures' own B3LYP-D4 energies, with no thermal terms, above the reactants' complex. None is on the paths above.", "list": [{"between": ["the reactants' complex", "an intermediate with the bond whole"], "is_a_saddle": true, "energy_kJ_per_mol": 57.1, "changing_bonds_ang": ["Si–O 2.35"]}, {"between": ["intermediate 1", "an intermediate with the bond whole"], "is_a_saddle": true, "energy_kJ_per_mol": 73.3, "changing_bonds_ang": ["Si–O 2.67", "Si–O 2.49"]}]}, "starts_in_the_search": 8550, "series": ["Si–SiH₃, with OH or SiH₃ on the centre, in which what changes is the number of SiH₃ groups on the centre", "Si–SiH₃, with H or OH on the centre, in which what changes is the number of OH groups on the centre", "Si–SiH₃, with OH or F on the centre, in which what changes is the number of F groups on the centre", "M(OH)₃–M′H₃, in which what changes is the elements M and M′", "Si(OH)₃ bound to a larger piece of Si or SiGe, in which what changes is the group that leaves", "Si(OH)₃ bound to a substituted Si, in which what changes is the group that leaves", "Si(OH)₃ bound to a dopant, in which what changes is the group that leaves", "Si(OH)₃–SiH₃ with each etchant"], "structures_ang": {"the separate cluster": ["O -1.732 -1.015 0.006", "Si -0.203 -0.495 -0.323", "O 0.936 -1.598 0.124", "O -0.298 -0.325 -1.960", "Si 0.374 1.481 0.791", "H -1.951 -1.254 0.920", "H 0.886 -2.505 -0.220", "H 0.492 -0.037 -2.441", "H 0.319 1.281 2.263", "H -0.574 2.564 0.421", "H 1.750 1.904 0.418"], "the reactants' complex": ["O -0.035 2.128 -2.233", "Si -0.677 0.727 -1.630", "O -1.416 1.201 -0.198", "O 0.392 -0.439 -1.401", "Si -2.383 0.053 -3.101", "O 2.403 -0.413 0.118", "O 2.631 0.950 0.528", "O 0.445 1.652 1.832", "O -0.510 -2.524 0.020", "O 2.626 2.452 -1.757", "O 1.474 -2.097 2.026", "O -0.420 -0.527 3.301", "O -2.317 -0.956 1.256", "H 0.934 2.282 -2.085", "H -1.850 0.471 0.309", "H 1.580 -0.365 -0.529", "H -3.370 1.135 -3.384", "H -1.847 -0.400 -4.417", "H -3.152 -1.092 -2.531", "H 1.812 1.188 1.068", "H 0.169 0.921 2.438", "H -0.221 1.610 1.107", "H 0.158 -2.583 0.733", "H -0.172 -1.779 -0.559", "H 2.686 1.947 -0.908", "H 2.868 3.362 -1.527", "H 1.918 -1.465 1.402", "H 2.177 -2.656 2.389", "H -1.193 -0.699 2.720", "H 0.268 -1.146 2.966", "H -1.753 -1.641 0.800", "H -3.223 -1.298 1.248"], "saddle 1": ["O -0.039 2.620 -1.027", "Si -0.740 2.645 0.477", "O -0.989 4.300 0.688", "O -2.310 2.095 0.477", "Si 0.621 2.269 2.340", "O -0.346 0.260 0.472", "O -1.432 -0.394 -0.262", "O -0.345 -1.304 2.602", "O 0.978 -1.992 -2.687", "O -0.392 0.345 -2.659", "O 1.562 -2.811 1.253", "O 2.034 -0.584 -0.390", "O -0.511 -3.038 -0.654", "H -0.033 1.773 -1.518", "H -1.568 4.730 0.039", "H -2.365 1.143 0.253", "H 1.317 3.516 2.776", "H -0.195 1.811 3.499", "H 1.676 1.250 2.101", "H -1.206 -0.167 -1.201", "H -0.377 -0.673 1.817", "H -1.209 -1.742 2.608", "H 0.429 -2.509 -2.041", "H 1.160 -2.581 -3.434", "H -0.947 0.489 -3.439", "H 0.125 -0.481 -2.831", "H 1.887 -2.066 0.695", "H 0.917 -2.367 1.854", "H 1.129 -0.248 -0.116", "H 1.882 -1.007 -1.255", "H 0.208 -3.116 0.014", "H -0.919 -2.166 -0.450"], "intermediate 1": ["O -0.778 1.604 -0.635", "Si -1.191 1.625 1.002", "O -0.456 3.210 1.144", "O -2.737 2.209 1.356", "Si 0.306 0.795 2.653", "O -1.793 -0.125 1.001", "O -3.026 -0.396 0.239", "O -0.224 -2.318 0.510", "O 1.835 1.802 -1.322", "O 0.357 -2.182 -2.254", "O -1.735 -0.504 -2.163", "O 2.461 -1.962 0.929", "O 2.597 -0.841 -1.613", "H -1.078 0.833 -1.164", "H -0.580 3.618 2.013", "H -3.415 1.518 1.295", "H 0.122 -0.580 3.200", "H 0.289 1.707 3.839", "H 1.712 0.842 2.145", "H -2.681 -0.526 -0.678", "H -0.772 -1.510 0.677", "H -0.135 -2.371 -0.464", "H 2.299 2.211 -0.577", "H 0.882 1.774 -1.044", "H 0.525 -2.865 -2.919", "H 1.217 -1.694 -2.117", "H -2.089 -0.270 -3.033", "H -0.997 -1.149 -2.316", "H 1.477 -2.074 0.877", "H 2.603 -1.295 1.617", "H 2.347 0.108 -1.506", "H 2.655 -1.192 -0.694"], "saddle 2": ["O -2.868 1.340 1.325", "Si -1.303 0.916 0.881", "O -0.998 1.064 -0.756", "O -0.639 2.481 1.228", "Si 0.425 -0.054 2.342", "O -1.549 -0.807 0.981", "O -2.865 -1.385 0.132", "O -0.082 -3.174 0.383", "O 1.504 1.798 -1.611", "O 0.934 -2.408 -2.113", "O -1.552 -1.170 -2.246", "O 1.887 3.340 0.677", "O 2.738 -0.582 -1.263", "H -3.471 0.580 1.294", "H -1.175 0.266 -1.313", "H -0.846 2.807 2.116", "H 0.373 -1.433 2.895", "H 0.527 0.853 3.526", "H 1.722 0.062 1.609", "H -2.992 -2.204 0.639", "H -0.558 -2.346 0.597", "H 0.294 -3.006 -0.508", "H 1.788 2.403 -0.888", "H 0.581 1.561 -1.348", "H 1.327 -2.978 -2.790", "H 1.636 -1.753 -1.854", "H -2.050 -1.484 -1.456", "H -0.701 -1.662 -2.243", "H 0.965 3.063 0.911", "H 1.834 4.297 0.536", "H 2.313 0.311 -1.379", "H 2.803 -0.697 -0.302"], "the products' complex": ["O 2.085 -0.650 0.038", "Si 0.449 -0.727 -0.152", "O -0.335 0.546 0.406", "O 0.276 -0.956 -1.780", "Si -1.296 -2.633 1.574", "O -0.085 -2.101 0.602", "O -2.905 0.523 -0.219", "O 3.466 0.906 -1.870", "O -2.393 -1.233 -2.254", "O 0.205 1.161 2.906", "O 0.963 1.476 -3.086", "O 2.747 0.243 2.514", "O -0.017 2.849 -0.870", "H 2.398 -0.330 0.925", "H -3.399 0.146 0.524", "H -0.665 -1.112 -2.056", "H -1.575 -1.656 2.656", "H -2.537 -2.847 0.788", "H -0.873 -3.921 2.174", "H -1.948 0.554 0.085", "H 2.685 1.202 -2.386", "H 3.063 0.336 -1.180", "H -2.700 -0.636 -1.523", "H -2.690 -2.119 -1.995", "H -0.311 0.561 3.466", "H -0.063 0.931 1.962", "H 0.697 0.586 -2.770", "H 0.600 2.073 -2.390", "H 1.865 0.621 2.765", "H 3.352 1.000 2.493", "H -0.906 3.216 -0.986", "H -0.153 1.992 -0.363"]}, "run_times": ["search by a learned potential (OrbMol-v2) plus a model of solvation (32 atoms): 890 s on 32 vCPUs (AMD EPYC).", "convergence of saddles, with the descents to their ends, by B3LYP-D4 in C-PCM water, in PySCF, 4 runs (32 atoms): 841 to 1,302 s each on 16 vCPUs (AMD EPYC, Intel Xeon).", "relaxation of the lowest candidates by B3LYP-D4 in C-PCM water, in PySCF, 3 runs (32 atoms): 461 to 680 s each on 16 vCPUs (AMD EPYC, Intel Xeon).", "vibrations by B3LYP-D4 in C-PCM water, in PySCF, 5 runs (32 atoms): 789 to 1,171 s each on 32 vCPUs (AMD EPYC, Intel Xeon).", "search by a learned potential (OrbMol-v2) plus a model of solvation, 3 runs (11 to 21 atoms): 36 to 917 s each on 16 vCPUs (AMD EPYC).", "relaxation of the lowest candidates by B3LYP-D4 in C-PCM water, in PySCF, 5 runs (3 to 21 atoms): 17 to 841 s each on 4 vCPUs (AMD EPYC).", "vibrations by B3LYP-D4 in C-PCM water, in PySCF, 4 runs (3 to 12 atoms): 7 to 177 s each on 4 vCPUs (AMD EPYC).", "vibrations by B3LYP-D4 in C-PCM water, in PySCF (21 atoms): 324 s on 16 vCPUs (AMD EPYC).", "search by a learned potential (OrbMol-v2) plus a model of solvation, 2 runs (3 to 4 atoms): 10 to 60 s each on 4 vCPUs (AMD EPYC).", "def2-TZVPD single points in PySCF, in four functionals in SMD water, and in ωB97M-V also in C-PCM and a vacuum, 5 runs (32 atoms): 686 to 1,051 s each on 8 vCPUs (AMD EPYC, Intel Xeon).", "def2-TZVPD single points in PySCF, in four functionals in SMD water, and in ωB97M-V also in C-PCM and a vacuum, 5 runs (3 to 21 atoms): 18 to 374 s each on 4 vCPUs (AMD EPYC, Intel Xeon)."]}